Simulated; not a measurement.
{"formula": "ScNbFe2", "space_group": "Fm-3m", "property": "orbital make-up of the electronic states", "method": {"name": "r²SCAN, with Löwdin's projections of the states", "program": "our DFT code", "known_error": "In our tests on 61 crystals, our DFT code and VASP agreed within 0.05 eV on a centre and 1 point on a share nine times in ten, but another choice of orbitals often changes a share by 10 to 60% of itself, and typically moves a centre by 0.1 eV, or by 0.3 for an early metal's d and 0.7 for a metal's p."}, "notes": ["Our DFT code projects the states on free atoms' orbitals, made orthogonal by Löwdin's method, and our own script averages over energy, so counts and shares are approximate.", "A shell's centre is the mean energy of the middle 80% of its filled states, over all its element's atoms, and its marks are the means around their 10% and 90% points. Its count includes its share of the bonds, so a formally empty shell has one too.", "Energies are from the Fermi level, and states are counted down to −12 eV, or −17 for Sc 3d and Nb 4d. A shell may have gaps between its marks, so its centre is a mean and needn't be a level. Weight in a distant band can pull a mark far out, and the centre too.", "Densities of states are of both spins, and are converged to about 5%, except beside narrow peaks and in dips. Those at the Fermi level are averaged over about 0.1 eV, so beside a steep edge they take in its tail.", "The rest of the states lies in shells that aren't named, such as most elements' outer s, or in no orbital, as between the atoms. Most metals' empty p shells aren't projected on, so their neighbours' counts and shares take in part of that weight.", "The d shell of Sc is wide enough to take in part of the neighbours' states, so its weight in the filled states and at the Fermi level can be too high.", "The remaining notes are on the crystal's structure and ground state.", "r²SCAN puts the magnetic metals Cr, Fe and Co too low in energy beside many of their compounds, so one that has been made can seem unstable, most of all where that element is among its competing phases.", "r²SCAN can give a metal moments that are too large, or that the real one lacks, and can choose the wrong order."], "caution": "The crystal's structure or ground state is in some doubt; see the notes after the results.", "values": {"filled_shells": {"Sc 3d": {"electrons_per_atom": 2.0, "centre_eV": -2.0, "lower_mark_eV": -3.7, "upper_mark_eV": -0.5}, "Nb 4d": {"electrons_per_atom": 4.4, "centre_eV": -2.15, "lower_mark_eV": -3.7, "upper_mark_eV": -0.7}, "Fe 3d": {"electrons_per_atom": 6.9, "centre_eV": -1.78, "lower_mark_eV": -3.2, "upper_mark_eV": -0.5}}, "states_at_the_fermi_level_per_eV_per_atom": 0.62, "mean_states_per_eV_per_atom_in_ranges_from_the_fermi_level": {"−1.5 to 0 eV": 1.53, "−0.3 to 0 eV": 0.95, "0 to 0.3 eV": 0.44, "0 to 1.5 eV": 0.72}, "shares_at_the_fermi_level_percent": {"Fe 3d": 55, "Nb 4d": 20, "Sc 3d": 11, "the rest": 15}, "states_at_the_fermi_level_per_eV_per_atom_of_its_element": {"Sc 3d": 0.28, "Nb 4d": 0.49, "Fe 3d": 0.68}}, "structure": {"cell": {"a": 6.2}, "sites": [["Sc", "4a", 0, 0, 0], ["Nb", "4b", 0.5, 0.5, 0.5], ["Fe", "8c", 0.25, 0.25, 0.25]], "relaxed_in": "r²SCAN", "starting_structure": "a calculated one from the Alexandria database"}, "ground_state": {"method": "r²SCAN", "program": "our DFT code", "energy_above_hull_meV_per_atom": 173, "magnetic_order": "antiferromagnetic"}, "notes_on_the_results": {"notes": ["Within 1.5 eV of the Fermi level the density of states, per eV and atom and averaged over about 0.1 eV, is highest (2.41) at −1.25 eV. It stays above half of that from −1.63 to −0.53 eV, which reaches beyond those 1.5 eV. Within 1.5 eV of the Fermi level it is lowest (0.41) at +1.40 eV.", "The remaining notes are on the crystal's structure and ground state.", "In its magnetic order, a distortion strains the crystal by up to 0.6%, which is averaged out in the structure that is given."]}, "run_times": {"this_property": ["Our DFT code, r²SCAN single point with density of states (8 atoms, 384 k-points, 2,475-point k-mesh for the density of states, spin-polarised): 60 s on 16 vCPUs (Intel Xeon)."]}}